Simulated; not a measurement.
{"material": "GaN with Be on 25% of the cation sites and Hf on 25% of the cation sites, stress-free", "series": ["GaN with 12 X on cation sites and 12 Hf on cation sites, in a cell of 48 formula units, stress-free: the element X changes", "GaN with 12 Be on cation sites and 12 X on cation sites, in a cell of 48 formula units, stress-free: the element X changes", "GaN with n Be on cation sites and n Hf on cation sites, in a cell of 48 formula units, stress-free: the number n changes"], "method": "Plane-wave PAW DFT in our DFT code, with static nuclei, in a neutral periodic cell of 48 formula units, Ga24Be12Hf12N48. Structures were searched with the learned potential PET-MAD, which also proposed the steps, and relaxed on r²SCAN+rVV10's forces at the k-point (¼, ¼, ¼). Values in r²SCAN, PBEsol and LDA are each relaxed again in that functional, on its own lattice, and HSE06's are single points on the r²SCAN+rVV10 structures. Energies, gaps and charges are taken on four k-points that include Γ, after a search for lower electronic states, which also tries spin in the main method, and in the others if the gap is narrow. A gap is between the last filled and the first empty level there, a defect's included. The smooth cutoff is centred at 570 eV, or 510 eV in HSE06. The cell's size and c/a are free, and it keeps its hexagonal shape. The cations are in one fixed quasi-random arrangement. Coordinations are Hoppe's effective ones, with their weighted bond lengths. The dopants' and vacancies' sites aren't searched again in the reversed state, so it can differ in energy. Uniform reversal is a climbing elastic band on which the columns of atoms along c are held in step. The atoms are otherwise free. A barrier is its top over the starting state. That top wasn't tested for a second unstable direction, so a lower way may lie beside it. The polarisation is half the charge that a reversal moves along c, by Berry phases. Those phases, and the images' and the reversed state's energies, are at (¼, ¼, ¼). The steepest slope is the field along c at which the band's own path would run downhill throughout. Nothing is relaxed in a field, so it only estimates the intrinsic coercive field. Real films switch by nuclei and moving walls, at lower fields. The free path holds no atoms, and its barrier depends on the cell's size. It was searched with PET-MAD, on which its way between the saddles rests. The other methods have only the saddle that is highest in the main one.", "known_errors": ["The checks against measurements give mean differences, for r²SCAN+rVV10 unless another method is named. Our marks were set beforehand. A value's is in brackets, and changes between compositions or stresses have to be within 50% of their size, with 80% going the right way.", "The polarisation, against the remanent one of AlScN, AlBN, AlYN, AlGdN, GaScN and ZnMgO films: 7% off on 15 values (mark 10%); the changes are 37% off; 6 of 6 go the right way. This met our marks.", "The steepest slope of a uniform reversal's energy against its polarisation, in stress-free cells, against alloy films' coercive fields: 4.0 times as large on 9 values (mark 50%). This missed our marks. In clamped AlScN it's 6 times. Films switch by nuclei and moving walls.", "That slope's relative changes, against those of coercive fields: the changes are 39% off; 12 of 14 go the right way. This met our marks.", "Barriers have no measured values. Other dopants weren't checked, nor the effects of vacancies.", "VASP's r²SCAN+rVV10 differs by 1% on 6 barriers (of 228 meV per formula unit on average).", "In undoped crystals, on 24 barriers (of 409 meV per formula unit on average), the differences from the RPA are 3% for r²SCAN+rVV10, 4% for r²SCAN, 8% for PBEsol, 4% for LDA and 2% for HSE06.", "The free path is searched twice, the second time harder, and the lower sound one is kept. ", "Our DFT code warns that the Berry phases' mesh is coarse, but 2×2×4 k-points changed 7 polarisations by 0.2% at most.", "Another quasi-random arrangement of the dopants changed 12 uniform barriers by 4% on average, and 19 meV per formula unit at most."], "starting_state": {"r²SCAN+rVV10": {"a_A": 3.224, "c_A": 4.986, "c_over_a": 1.546, "mean_u": 0.3968, "least_and_most_buckling_of_a_column_A": [0.06, 0.76], "volume_per_cation_site_A3": 22.44, "by_element": {"Ga": {"coordination": 3.9, "bond_A": 1.946, "bader_charge_e": 1.64}, "Be": {"coordination": 3.5, "bond_A": 1.771, "bader_charge_e": 1.73}, "Hf": {"coordination": 4.2, "bond_A": 2.066, "bader_charge_e": 2.35}, "N": {"coordination": 3.7, "bond_A": 1.919, "bader_charge_e": -1.84}}}, "gap_eV": {"r²SCAN+rVV10": 2.53, "HSE06": 3.3}}, "uniform_reversal": {"by the layered hexagonal structure": {"motion": "Each buckled layer flattens, and buckles the other way.", "barrier_meV_per_formula_unit": {"r²SCAN+rVV10": 220.3, "r²SCAN": 223.2, "PBEsol": 204.2, "LDA": 211.7, "HSE06": 218.8}, "polarisation_uC_per_cm2": {"r²SCAN+rVV10": 109.4, "r²SCAN": 109.5, "PBEsol": 108.7, "LDA": 110.0}, "steepest_slope_as_a_field_there_and_back_MV_per_cm": {"r²SCAN+rVV10": [23.6, 20.3], "r²SCAN": [23.6, 20.3], "PBEsol": [22.4, 19.0], "LDA": [23.9, 20.0]}, "reversed_state's_energy_meV_per_formula_unit": {"r²SCAN+rVV10": 14.5, "r²SCAN": 14.4, "PBEsol": 13.9, "LDA": 14.5}, "r²SCAN+rVV10": {"anions'_mean_travel_against_the_cations_A": 1.046, "effective_charge_of_an_anion_over_that_travel_e": -2.93, "images": {"charge_switched_uC_per_cm2": [0.0, 4.7, 13.7, 29.2, 50.5, 76.9, 107.0, 134.6, 161.4, 185.1, 203.0, 213.5, 218.7], "energy_meV_per_formula_unit": [0.0, 7.5, 34.6, 85.7, 149.1, 200.7, 219.9, 204.3, 159.1, 98.2, 48.2, 21.7, 14.5], "largest_force_left_eV_per_A": 0.06}}, "top": {"r²SCAN+rVV10": {"a_A": 3.315, "c_A": 4.679, "c_over_a": 1.411, "mean_u": 0.5, "least_and_most_buckling_of_a_column_A": [-0.23, 0.05], "volume_per_cation_site_A3": 22.27, "by_element": {"Ga": {"coordination": 3.6, "bond_A": 1.953, "bader_charge_e": 1.66}, "Be": {"coordination": 3.0, "bond_A": 1.742, "bader_charge_e": 1.74}, "Hf": {"coordination": 4.4, "bond_A": 2.08, "bader_charge_e": 2.35}, "N": {"coordination": 3.3, "bond_A": 1.911, "bader_charge_e": -1.85}}}, "gap_eV": {"r²SCAN+rVV10": 1.45, "HSE06": 2.19}}}}, "lowest_free_path_found": {"search": "PET-MAD relaxed 10 paths, towards 1 reversed state. The one that was kept, by its r²SCAN+rVV10 top, began as the route by the layered hexagonal structure, taken by single columns. It has 15 high summits in PET-MAD, of which r²SCAN+rVV10 refined 2.", "barrier_meV_per_formula_unit": {"r²SCAN+rVV10": 64.4, "r²SCAN": 61.1, "PBEsol": 61.8, "LDA": 65.0, "HSE06": 58.0}, "r²SCAN+rVV10": {"barrier_eV_per_cell": 3.09, "barrier_over_the_lowest_uniform_one": 0.29, "columns_at_the_top": {"under a fifth of the way": 5, "on their way": 2, "over four fifths of the way": 17}}, "top": {"r²SCAN+rVV10": {"a_A": 3.248, "c_A": 4.977, "c_over_a": 1.532, "mean_u": 0.5494, "least_and_most_buckling_of_a_column_A": [-0.81, 0.64], "volume_per_cation_site_A3": 22.73, "by_element": {"Ga": {"coordination": 3.8, "bond_A": 1.94, "bader_charge_e": 1.64}, "Be": {"coordination": 3.4, "bond_A": 1.755, "bader_charge_e": 1.73}, "Hf": {"coordination": 4.2, "bond_A": 2.071, "bader_charge_e": 2.35}, "N": {"coordination": 3.6, "bond_A": 1.913, "bader_charge_e": -1.84}}}, "gap_eV": {"r²SCAN+rVV10": 2.47, "HSE06": 3.24}}}, "changes": {"from": "GaN, stress-free", "the barrier to uniform reversal by the layered hexagonal structure, in meV per formula unit": {"r²SCAN+rVV10": -269.9, "r²SCAN": -272.2, "PBEsol": -263.9, "LDA": -275.3, "HSE06": -270.9, "methods_agree_on_the_sign": "yes"}, "the barrier on the lowest free path found, in meV per formula unit": {"r²SCAN+rVV10": -61.8, "r²SCAN": -58.9, "PBEsol": -56.7, "LDA": -61.6, "HSE06": -58.4, "methods_agree_on_the_sign": "yes"}, "the polarisation that reverses by the layered hexagonal structure, in μC/cm²": {"r²SCAN+rVV10": -24.8, "r²SCAN": -24.0, "PBEsol": -25.0, "LDA": -26.6, "methods_agree_on_the_sign": "yes"}}, "r²SCAN+rVV10_structure_at_the_top_by_the_layered_hexagonal_structure": {"cell_A": [[9.946, 0.0, 0.0], [0.0, 11.484, 0.0], [0.0, 0.0, 9.357]], "fractional_positions": {"Ga": "0.0054 0.0034 0.9859; 0.1649 0.2534 0.9895; 0.0091 0.0044 0.4643; 0.1655 0.2434 0.4646; 0.0138 0.1697 0.7262; 0.1800 0.4079 0.7332; 0.0102 0.6719 0.2238; 0.0005 0.4951 0.4818; 0.9976 0.6574 0.7227; 0.3147 0.1510 0.2293; 0.4820 0.4101 0.2115; 0.4908 0.2406 0.4761; 0.4809 0.9260 0.2014; 0.4897 0.9515 0.7520; 0.8331 0.2354 0.9647; 0.6608 0.9982 0.4795; 0.8364 0.2424 0.4877; 0.6558 0.1757 0.7223; 0.8273 0.4114 0.7293; 0.6610 0.4943 0.9692; 0.8461 0.9203 0.2224; 0.6649 0.4887 0.4836; 0.8367 0.7502 0.4737; 0.6712 0.6520 0.7248", "Be": "0.0118 0.1636 0.2247; 0.1709 0.4044 0.2259; 0.1691 0.9264 0.2242; 0.1696 0.9653 0.7191; 0.2898 0.0329 0.9125; 0.3284 0.0181 0.5292; 0.3291 0.1794 0.7195; 0.4963 0.4139 0.7359; 0.3412 0.4960 0.9371; 0.3377 0.6442 0.7259; 0.6774 0.9931 0.9734; 0.8368 0.7569 0.9746", "Hf": "0.0109 0.5020 0.9730; 0.1682 0.7635 0.9433; 0.1684 0.7643 0.5029; 0.4873 0.2443 0.9677; 0.5076 0.7507 0.9514; 0.3227 0.6592 0.2125; 0.3340 0.4892 0.4861; 0.5006 0.7625 0.4960; 0.6690 0.1544 0.2241; 0.8439 0.4032 0.2271; 0.6753 0.6644 0.2210; 0.8369 0.9201 0.7353", "N": "0.0156 0.0068 0.2224; 0.1515 0.2548 0.2257; 0.0001 0.1662 0.4944; 0.1556 0.4085 0.4968; 0.0071 0.0040 0.7245; 0.1832 0.2463 0.7251; 0.0022 0.1689 0.9539; 0.1906 0.4216 0.9575; 0.0202 0.4998 0.2117; 0.1629 0.7711 0.2206; 0.9993 0.6606 0.4756; 0.1779 0.9359 0.5144; 0.9946 0.4917 0.7360; 0.1835 0.7173 0.7225; 0.9855 0.6817 0.9689; 0.1726 0.9339 0.9276; 0.3133 0.9880 0.2125; 0.4907 0.2427 0.2111; 0.3299 0.1584 0.4589; 0.5082 0.4032 0.4605; 0.3264 0.0316 0.7272; 0.4888 0.2600 0.7354; 0.3176 0.1580 0.9866; 0.4870 0.4274 0.9855; 0.3124 0.4830 0.2502; 0.5001 0.7550 0.2186; 0.3346 0.6681 0.4579; 0.4826 0.9334 0.4948; 0.3525 0.4996 0.7211; 0.4930 0.7303 0.7253; 0.3317 0.6532 0.9892; 0.5276 0.9228 0.9575; 0.6627 0.9799 0.2405; 0.8562 0.2292 0.2256; 0.6650 0.1680 0.4635; 0.8350 0.4123 0.4652; 0.6635 0.0129 0.7099; 0.8285 0.2489 0.7240; 0.6701 0.1469 0.9841; 0.8297 0.4065 0.9867; 0.6601 0.4872 0.2219; 0.8480 0.7539 0.2392; 0.6706 0.6584 0.4643; 0.8372 0.9175 0.4778; 0.6563 0.4870 0.7280; 0.8316 0.7386 0.7076; 0.6888 0.6664 0.9828; 0.8296 0.9110 0.9694"}}, "run_times": ["one route's r²SCAN+rVV10 relaxations and elastic bands in our DFT code, with starts and steps from PET-MAD (96 atoms): 1,115 s on 8 vCPUs (AMD EPYC 9755).", "a search for paths with PET-MAD, and its r²SCAN+rVV10 saddles in our DFT code, 2 runs (96 atoms): 1,911 to 5,003 s each on 16 vCPUs (Intel Xeon 6975P-C).", "r²SCAN+rVV10 single points in our DFT code, with a search for lower electronic states and Bader charges (96 atoms): 1,205 s on 8 vCPUs (AMD EPYC 9755).", "the phases, bands and saddle relaxed again in r²SCAN, in our DFT code, with steps from PET-MAD (96 atoms): 888 s on 8 vCPUs (AMD EPYC 9755).", "r²SCAN single points in our DFT code, with a search for lower electronic states (96 atoms): 496 s on 8 vCPUs (AMD EPYC 9755).", "the phases, bands and saddle relaxed again in PBEsol, in our DFT code, with steps from PET-MAD (96 atoms): 472 s on 8 vCPUs (AMD EPYC 9755).", "PBEsol single points in our DFT code, with a search for lower electronic states (96 atoms): 138 s on 8 vCPUs (AMD EPYC 9755).", "the phases, bands and saddle relaxed again in LDA, in our DFT code, with steps from PET-MAD (96 atoms): 669 s on 8 vCPUs (AMD EPYC 9755).", "LDA single points in our DFT code, with a search for lower electronic states (96 atoms): 109 s on 8 vCPUs (AMD EPYC 9755).", "HSE06 single points in our DFT code, with a search for lower electronic states (96 atoms): 88 s on one H100.", "r²SCAN+rVV10 single points in our DFT code, with a search for lower electronic states and Berry phases (96 atoms): 761 s on 8 vCPUs (AMD EPYC 9755).", "r²SCAN single points in our DFT code, with a search for lower electronic states and Berry phases (96 atoms): 830 s on 8 vCPUs (AMD EPYC 9755).", "PBEsol single points in our DFT code, with a search for lower electronic states and Berry phases (96 atoms): 147 s on 8 vCPUs (AMD EPYC 9755).", "LDA single points in our DFT code, with a search for lower electronic states and Berry phases (96 atoms): 200 s on 8 vCPUs (AMD EPYC 9755)."]}